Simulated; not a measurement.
{"formula": "MnGa4", "space_group": "Im-3m", "property": "surface energy and work function", "of": {"face": "(1 1 0)", "terminations": ["2 Ga, with MnGa2 at 1.97 Å beneath it as cut", "MnGa2, with 2 Ga at 1.97 Å beneath it as cut"]}, "method": {"name": "r²SCAN on a slab", "program": "dft", "known_error": "In our r²SCAN tests on four faces of Fe and Ni, work functions were 0.25 to 1.0 eV too low, and Fe's mean surface energy matched measurement; other magnets' are untested."}, "notes": ["The slab was started in the crystal's magnetic order, and no other was tried at the face.", "The surface stress is rough: in our test on one face of a metal, it went from 0.8 to 1.9 N/m with the mesh and the thickness.", "The moments are sizes, for each element's outermost atoms, however deep those lie. Each is within a sphere whose radius is about 0.4 of its atom's shortest bond, so a change in that bond at the face changes the value by that alone.", "The cut breaks 18.2 Ga–Ga (2.78 Å) and 9.1 Mn–Ga (2.41 Å) bonds per nm², for the two new faces together.", "The slab's two sides differ, so its energy and stress are their means, and any pair of numbers is in the order of the terminations.", "The slab is bare and stoichiometric. A learned potential (PET-OMat) chose its cut and starting positions, from which r²SCAN relaxed it, with its middle held. A reconstruction may have been missed, and no other thickness was tried.", "The remaining notes are on the crystal's structure and ground state.", "r²SCAN can give a metal moments that are too large, or that the real one lacks, and can choose the wrong order."], "structure": {"cell": {"a": 5.568}, "sites": [["Mn", "2a", 0, 0, 0], ["Ga", "8c", 0.25, 0.25, 0.25]], "relaxed_in": "r²SCAN", "starting_structure": "a calculated one from the Materials Project", "slab": {"atoms": 30, "thickness_A": 11.8, "surface_cell": {"a": 5.57, "b": 7.87, "gamma": 90.0}}}, "values": {"mean_surface_energy_J_per_m2": 1.34, "work_function_eV": [4.18, 4.48], "mean_tensile_surface_stress_averaged_over_directions_N_per_m": -0.1, "outer_atoms_move_out_from_slab_middle_A": [{"Ga": -0.03}, {"Mn": 0.03, "Ga": 0.14}], "moment_within_spheres_of_topmost_atoms_μB": [{"Mn": 2.34}, {"Mn": 2.95}], "their_moment_within_spheres_in_the_crystal_μB": [{"Mn": 1.9}, {"Mn": 1.9}]}, "ground_state": {"method": "r²SCAN", "program": "dft", "energy_above_hull_meV_per_atom": 0, "magnetic_order": "antiferromagnetic"}, "notes_on_the_results": {"notes": ["Another cut of this face gives 1.31 J/m²."]}, "run_times": {"this_property": ["The learned potential PET-OMat, screening and relaxations of candidate slabs, 3 runs (at most 96 atoms): from 30 s (1 face) to 2.3 min (7 faces) on 16 vCPUs, summing to 3.6 min.", "r²SCAN relaxation in a fixed cell, 4 runs (spin-polarised, cell with vacuum): from 99 s (20 atoms, 49 k-points, 5 steps) to 27 min (50 atoms, 20 k-points, 6 steps) on 16 vCPUs (AMD EPYC), summing to 37 min.", "r²SCAN relaxation in a fixed cell (20 atoms, 49 k-points, spin-polarised, cell with vacuum, 4 steps): 4.8 min on 32 vCPUs (AMD EPYC).", "r²SCAN single point, 8 runs (spin-polarised): from 28 s (10 atoms, 1,200 k-points) to 34 min (50 atoms, 42 k-points, cell with vacuum) on 16 vCPUs, summing to 51 min.", "r²SCAN relaxation in a fixed cell, with its SCF unconverged (20 atoms, 49 k-points, spin-polarised, cell with vacuum): 4.4 min on 16 vCPUs (AMD EPYC).", "r²SCAN single point with band energies (20 atoms, 100 k-points, bands at 28 k-points, spin-polarised, cell with vacuum): 3.9 min on 16 vCPUs (AMD EPYC).", "Together these used 29 vCPU-hours.", "These runs were for 5 cuts of its faces together."]}}